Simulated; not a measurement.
{"formula": "CaVRu2", "space_group": "P4/mmm", "property": "magnetic ground state among collinear orders", "method": {"name": "r²SCAN", "program": "dft", "known_error": "On metals of V to Ni other than oxides and halides in our tests, it told rightly whether a magnet has a net moment or is an antiferromagnet in 82 of 96, made strong magnets' net moments 14% too large on average, and gave moments to 13 of 22 that have no magnetic order. Its competing phases and elements may have used any of our builds. Put on one zero, their energies agreed within 0.13 meV per atom in nine of ten, but about one magnetic run in fifty ended in another state."}, "values": {"magnetic_order": "none", "kind_of_order_is_decided_in_this_method": true, "net_moment_μB_per_formula_unit": 0.0}, "structure": {"cell": {"a": 3.053, "c": 6.963}, "sites": [["Ca", "1a", 0, 0, 0], ["V", "1b", 0, 0, 0.5], ["Ru", "2h", 0.5, 0.5, 0.3018]], "relaxed_in": "r²SCAN", "starting_structure": "a calculated one from the Alexandria database"}, "ground_state": {"method": "r²SCAN", "program": "dft", "energy_above_hull_meV_per_atom": 157}, "notes_on_the_results": {"notes": ["No lower state came from starting with parallel spins."]}}